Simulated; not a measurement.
{"material": "amorphous SiO₂/largely crystalline HfO₂ with an oxide layer of 75% Th and 25% Mg", "family": "dipole layers between amorphous silica and largely crystalline hafnia", "design": {"dopant": "Th", "codopant": "Mg", "share": 25}, "added_cations_1e14_per_cm2": {"Mg": 1.81, "Th": 5.44}, "method": "Learned potentials made this structure. NEP89 quenched the two films, and PET-MAD relaxed them, and then, with every mass set to 25 u, melted the middle of the stack at 5000 K, held it at 3200 K for 4.5 ps, cooled it to 1400 K in 9 ps and then to 100 K, and relaxed it. r²SCAN at 500 eV (PAW, Γ point, dipole correction) then relaxed it for up to 12 steps, towards 0.12 eV/Å. Atoms tagged 0 stayed where the potentials put them, and those tagged 2 moved as one body. The undoped stacks' and crystalline oxides' values were calculated beforehand in the DFT code, with the same PAW files. A threshold shift is the vacuum step of a blank, which is the same stack with a layer of HfO₂, less this stack's.", "check_against_measurements": "This method missed its check: for six elements, differences between mean shifts were 0.32 V off, where 0.25 was allowed and predicting no change gives 0.44. That supports a large change's direction, and not its size. The other quantities are unchecked. No measured shift was compared for Th.", "limits": "There is no silicon channel, gate metal or fixed charge, and the layer was put at the interface by hand. The potentials have no explicit long-range electrostatics. PET-MAD's energies favour large dipoles more than r²SCAN's do, so it probably exaggerates differences between layers. The slab's free faces can set its gap. The melt's height is fixed by an assumed volume for each oxide, which the added thickness mostly repeats.", "note": "This is one small glass. Its step scatters from glass to glass by 0.6 to 1.2 V, depending on the layer, so only the mean of many is a prediction. A state's shares are as the DFT code divides it among the atoms, and another division would give other shares.", "zero_of_the_shifts": "The blank only adds HfO₂ to HfO₂, which should shift nothing, yet its vacuum step lies 0.26 ± 0.05 V from that of the stack with no layer, for an unknown cause. So the zero of these shifts is unsure by about that much, and those from the blank were mostly more negative than the measured ones.", "threshold_shift_of_all_cells_V": {"mean": -0.426, "standard_error": 0.066, "cells": 126, "mean_from_the_stack_with_no_layer": -0.151}, "r2SCAN": {"vacuum_step_hafnia_less_silica_eV": -1.381, "slab_gap_eV": 4.466, "highest_filled_state_shares": {"Si": 0.02, "O": 0.95, "Hf": 0.0, "Th": 0.02, "Mg": 0.01}, "lowest_empty_state_shares": {"Si": 0.0, "O": 0.4, "Hf": 0.59, "Th": 0.01, "Mg": 0.0}, "threshold_shift_V": -0.594, "largest_force_left_eV_per_angstrom": 0.092, "dopants": {"Mg": {"effective_coordination_number": 4.03, "oxygen_bond_angstrom": 2.016, "share_of_its_oxygens_on_Si": 1.0, "share_of_its_oxygens_on_Hf": 0.0}, "Th": {"effective_coordination_number": 6.13, "oxygen_bond_angstrom": 2.361, "share_of_its_oxygens_on_Si": 0.52, "share_of_its_oxygens_on_Hf": 0.4}}, "Si_O_Si_bridges": 41, "oxygens_on_one_Si": 15, "O_O_bonds": 0}, "structure_from_the_learned_potentials": {"cell_angstrom": [10.5, 10.5, 29.0], "elements": "Si Si O O O Si O Si Si O O Si O O Si O O O O O O Si O O Si Si Si Si O O O Si O O O O Si O Si O O O O O Si O O O Si O O Si O Si O O Si O O O Si O Si O O O O O Si O Si O O O O Hf O Hf O Hf O O Hf O Hf Hf O O Hf O O O Hf O Hf O Hf O O O Hf O Hf O Hf Hf O Hf O O O O O O O O O O O O Hf O O O O Hf Hf O O Hf O O O Hf Hf Hf O Hf O O Hf O O O O Th O Mg Th O Mg Th Th Th O O O O O O O O Th O O O", "tags": "0110110001000111101101101011110110011101111111001001001110100000110001002121111122221222211212122111112211122121112121212212121212222122211122111111111111111111111111", "positions_angstrom": [[5.265, 9.789, 6.191], [7.637, 5.722, 9.282], [3.162, 4.291, 12.912], [4.364, 3.748, 6.596], [8.665, 5.01, 10.336], [9.734, 2.704, 12.779], [2.082, 4.79, 7.246], [4.171, 7.804, 8.204], [0.012, 1.104, 6.918], [2.075, 0.199, 12.293], [4.382, 6.175, 7.924], [0.307, 8.926, 5.926], [2.952, 1.602, 7.401], [5.988, 1.938, 14.261], [8.996, 9.734, 10.553], [0.286, 1.609, 13.366], [7.999, 7.279, 12.921], [5.263, 8.869, 7.568], [10.16, 3.218, 11.232], [8.675, 0.565, 9.794], [6.665, 4.502, 8.717], [4.121, 7.99, 11.448], [1.771, 2.928, 9.139], [0.81, 10.486, 6.03], [0.59, 0.051, 12.834], [8.231, 9.89, 6.163], [1.028, 6.01, 16.039], [7.105, 7.697, 11.657], [3.757, 6.276, 11.464], [10.1, 9.97, 11.723], [0.596, 0.721, 8.416], [8.984, 4.519, 15.182], [9.589, 3.954, 13.771], [3.448, 6.298, 5.555], [4.139, 8.991, 5.265], [7.571, 9.26, 11.29], [3.376, 0.512, 11.436], [6.696, 2.559, 10.683], [2.056, 1.378, 8.734], [2.997, 8.118, 12.692], [9.395, 8.39, 9.712], [5.499, 6.786, 14.73], [6.959, 6.826, 10.273], [5.716, 4.879, 12.831], [10.281, 4.714, 10.403], [4.462, 9.817, 11.491], [1.498, 8.148, 5.135], [10.365, 4.466, 8.723], [5.873, 5.228, 14.427], [6.758, 9.815, 5.505], [2.825, 8.132, 7.346], [5.816, 3.412, 9.657], [8.307, 6.558, 8.016], [2.994, 7.885, 5.738], [4.01, 8.073, 9.78], [2.886, 0.682, 9.901], [4.337, 4.842, 11.918], [8.932, 0.849, 6.555], [0.593, 9.682, 14.172], [9.318, 9.075, 5.237], [3.603, 5.219, 6.816], [0.397, 2.699, 6.807], [4.455, 2.186, 7.202], [5.073, 0.924, 6.365], [4.637, 4.099, 10.508], [0.748, 5.643, 11.202], [5.297, 2.321, 8.601], [10.45, 8.149, 7.345], [1.056, 3.74, 7.916], [5.594, 7.838, 12.173], [9.045, 8.014, 8.174], [8.076, 9.159, 7.596], [2.039, 5.652, 23.805], [3.85, 9.761, 18.318], [9.035, 5.652, 23.802], [8.862, 8.628, 18.408], [8.398, 1.879, 12.47], [3.747, 5.745, 19.695], [1.711, 4.541, 16.2], [7.247, 0.717, 19.763], [9.028, 2.842, 23.861], [2.034, 0.401, 23.811], [0.286, 1.693, 23.439], [0.29, 0.44, 21.855], [8.95, 3.22, 18.381], [9.042, 9.531, 22.342], [9.04, 0.403, 23.813], [0.285, 3.166, 22.053], [3.787, 6.941, 23.437], [7.489, 5.201, 14.89], [7.28, 7.313, 18.036], [5.537, 8.091, 23.864], [7.322, 5.898, 19.679], [5.532, 0.401, 23.798], [2.177, 8.423, 18.416], [7.295, 0.434, 21.855], [2.038, 4.279, 22.334], [5.378, 1.809, 19.735], [3.834, 7.191, 18.093], [2.027, 9.793, 20.195], [5.558, 3.282, 18.344], [5.572, 9.767, 20.218], [9.032, 4.277, 22.336], [7.273, 5.688, 21.855], [0.395, 5.743, 19.718], [3.738, 0.568, 19.801], [2.146, 1.736, 19.316], [5.53, 4.281, 22.338], [2.039, 2.844, 23.862], [9.25, 7.017, 19.584], [2.037, 8.094, 23.863], [1.828, 6.737, 14.807], [0.309, 9.585, 18.332], [2.046, 1.879, 16.15], [7.292, 8.412, 22.052], [9.027, 1.815, 19.932], [5.532, 5.649, 23.816], [8.98, 9.809, 20.135], [3.775, 0.432, 21.85], [2.056, 4.55, 20.248], [5.538, 9.523, 22.334], [5.53, 2.842, 23.862], [1.997, 7.035, 19.901], [3.788, 8.408, 22.044], [5.644, 8.805, 16.372], [3.782, 1.692, 23.431], [1.879, 3.192, 17.714], [3.784, 3.156, 22.037], [5.519, 4.504, 20.14], [7.286, 6.941, 23.439], [0.29, 8.412, 22.042], [0.292, 5.689, 21.85], [7.28, 3.162, 22.043], [0.285, 0.653, 19.7], [0.29, 6.945, 23.433], [2.039, 9.53, 22.336], [3.791, 5.685, 21.853], [5.508, 8.421, 18.494], [3.682, 4.18, 18.264], [5.56, 6.98, 19.931], [7.283, 1.695, 23.433], [9.042, 8.092, 23.865], [10.499, 1.709, 17.895], [8.98, 4.538, 20.164], [7.256, 1.951, 18.032], [3.747, 2.568, 14.552], [9.891, 5.84, 15.592], [8.554, 2.317, 10.396], [7.593, 7.842, 15.056], [4.182, 1.701, 12.203], [2.015, 6.162, 12.639], [0.481, 0.142, 16.151], [3.601, 8.444, 14.875], [6.384, 0.793, 12.418], [7.234, 4.506, 18.209], [2.096, 9.135, 16.444], [7.088, 9.895, 14.232], [4.767, 2.074, 16.881], [4.962, 4.267, 15.315], [0.247, 4.25, 18.349], [8.963, 3.376, 16.288], [9.07, 9.029, 16.4], [6.194, 0.537, 16.089], [7.178, 9.87, 18.252], [0.969, 6.818, 17.5], [4.178, 0.096, 14.821]]}, "structure_after_r2SCAN": {"cell_angstrom": [10.5, 10.5, 29.0], "elements": "Si Si O O O Si O Si Si O O Si O O Si O O O O O O Si O O Si Si Si Si O O O Si O O O O Si O Si O O O O O Si O O O Si O O Si O Si O O Si O O O Si O Si O O O O O Si O Si O O O O Hf O Hf O Hf O O Hf O Hf Hf O O Hf O O O Hf O Hf O Hf O O O Hf O Hf O Hf Hf O Hf O O O O O O O O O O O O Hf O O O O Hf Hf O O Hf O O O Hf Hf Hf O Hf O O Hf O O O O Th O Mg Th O Mg Th Th Th O O O O O O O O Th O O O", "tags": "0110110001000111101101101011110110011101111111001001001110100000110001002121111122221222211212122111112211122121112121212212121212222122211122111111111111111111111111", "positions_angstrom": [[5.265, 9.789, 6.191], [7.61, 5.734, 9.254], [2.913, 4.196, 12.778], [4.364, 3.748, 6.596], [8.628, 5.037, 10.318], [9.697, 2.714, 12.632], [2.082, 4.79, 7.246], [4.171, 7.804, 8.204], [0.012, 1.104, 6.918], [2.062, 0.294, 12.271], [4.382, 6.175, 7.924], [0.307, 8.926, 5.926], [2.952, 1.602, 7.401], [5.853, 1.912, 14.098], [8.91, 9.801, 10.406], [0.236, 1.632, 13.276], [8.001, 7.223, 12.749], [5.263, 8.869, 7.568], [10.146, 3.195, 11.1], [8.439, 0.593, 9.648], [6.665, 4.502, 8.717], [4.091, 7.964, 11.422], [1.78, 2.925, 9.139], [0.81, 10.486, 6.03], [0.528, 0.098, 12.64], [8.231, 9.89, 6.163], [0.801, 6.014, 15.764], [7.069, 7.709, 11.55], [3.724, 6.252, 11.516], [10.129, 10.187, 11.402], [0.596, 0.721, 8.416], [8.841, 4.521, 14.907], [9.522, 4.035, 13.511], [3.448, 6.298, 5.555], [4.139, 8.991, 5.265], [7.541, 9.272, 11.207], [3.358, 0.478, 11.361], [6.674, 2.667, 10.68], [2.056, 1.378, 8.734], [2.884, 8.159, 12.55], [9.38, 8.413, 9.695], [5.278, 6.626, 14.634], [6.877, 6.856, 10.176], [5.442, 4.597, 12.899], [10.238, 4.734, 10.365], [4.437, 9.788, 11.445], [1.498, 8.148, 5.135], [10.365, 4.466, 8.723], [5.696, 5.076, 14.444], [6.758, 9.815, 5.505], [2.825, 8.132, 7.346], [5.765, 3.456, 9.637], [8.307, 6.558, 8.016], [2.994, 7.885, 5.738], [3.99, 8.031, 9.773], [2.865, 0.58, 9.835], [4.153, 4.746, 11.876], [8.932, 0.849, 6.555], [0.345, 9.625, 13.875], [9.318, 9.075, 5.237], [3.603, 5.219, 6.816], [0.397, 2.699, 6.807], [4.455, 2.186, 7.202], [5.073, 0.924, 6.365], [4.533, 4.117, 10.426], [0.679, 5.695, 11.138], [5.297, 2.321, 8.601], [10.45, 8.149, 7.345], [1.056, 3.74, 7.916], [5.578, 7.821, 12.146], [9.045, 8.014, 8.174], [8.076, 9.159, 7.596], [1.759, 5.672, 23.39], [3.598, 9.765, 17.95], [8.754, 5.672, 23.386], [8.599, 8.66, 18.093], [8.389, 1.848, 12.354], [3.478, 5.755, 19.284], [1.462, 4.541, 15.876], [6.938, 0.796, 19.382], [8.748, 2.863, 23.446], [1.753, 0.422, 23.396], [0.005, 1.714, 23.024], [0.009, 0.46, 21.44], [8.676, 3.238, 18.015], [8.761, 9.551, 21.926], [8.759, 0.423, 23.398], [0.005, 3.186, 21.638], [3.506, 6.962, 23.022], [7.34, 5.155, 14.671], [7.022, 7.334, 17.67], [5.256, 8.112, 23.449], [7.044, 5.889, 19.263], [5.252, 0.422, 23.382], [1.909, 8.474, 18.1], [7.014, 0.455, 21.44], [1.757, 4.3, 21.918], [5.121, 1.868, 19.277], [3.559, 7.215, 17.69], [1.764, 9.822, 19.801], [5.271, 3.379, 17.749], [5.286, 9.81, 19.835], [8.752, 4.297, 21.92], [6.992, 5.708, 21.44], [0.137, 5.791, 19.31], [3.508, 0.641, 19.38], [1.866, 1.755, 18.977], [5.249, 4.302, 21.922], [1.759, 2.864, 23.447], [8.983, 7.034, 19.22], [1.756, 8.114, 23.448], [1.626, 6.756, 14.57], [0.028, 9.608, 17.986], [1.784, 1.876, 15.837], [7.011, 8.432, 21.637], [8.73, 1.843, 19.559], [5.252, 5.67, 23.4], [8.713, 9.84, 19.772], [3.494, 0.453, 21.435], [1.773, 4.557, 19.825], [5.257, 9.543, 21.919], [5.249, 2.862, 23.447], [1.753, 7.058, 19.557], [3.507, 8.428, 21.629], [5.422, 8.783, 16.048], [3.501, 1.713, 23.016], [1.574, 3.199, 17.396], [3.503, 3.176, 21.621], [5.273, 4.53, 19.664], [7.006, 6.961, 23.024], [0.009, 8.432, 21.627], [0.011, 5.709, 21.435], [6.999, 3.182, 21.627], [0.015, 0.675, 19.336], [0.009, 6.966, 23.018], [1.758, 9.55, 21.92], [3.511, 5.705, 21.438], [5.239, 8.434, 18.156], [3.382, 4.188, 17.882], [5.28, 7.002, 19.561], [7.002, 1.716, 23.018], [8.761, 8.112, 23.45], [10.239, 1.73, 17.557], [8.684, 4.555, 19.765], [7.005, 1.982, 17.595], [3.555, 2.435, 14.357], [9.664, 5.876, 15.353], [8.502, 2.359, 10.25], [7.372, 7.776, 14.819], [4.162, 1.721, 12.005], [1.885, 6.206, 12.558], [0.183, 0.175, 15.82], [3.412, 8.426, 14.751], [6.351, 0.813, 12.236], [7.013, 4.552, 17.75], [1.8, 9.176, 16.144], [6.946, 9.879, 14.012], [4.43, 1.891, 16.625], [4.985, 4.108, 15.514], [-0.048, 4.283, 17.971], [8.817, 3.307, 15.925], [8.784, 9.093, 16.098], [6.029, 0.502, 15.838], [6.903, 9.89, 17.931], [0.72, 6.814, 17.22], [3.961, 0.102, 14.56]]}, "run_times": ["melt and quench of 2 cells with the learned potential PET-MAD, 64 runs (166 atoms): 3,061 to 6,061 s each on 4 vCPUs (AMD EPYC, Intel Xeon).", "r²SCAN relaxation, 127 runs (166 atoms): 162 to 914 s each on 16 vCPUs (AMD EPYC, Intel Xeon).", "HSE06 single point, 4 runs (166 atoms): 492 to 948 s each on 16 vCPUs (AMD EPYC, Intel Xeon)."]}